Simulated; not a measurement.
{"formula": "LiCdZn2F8", "space_group": "C2/m", "property": "Bader charges", "method": {"name": "r²SCAN, with Bader's analysis of the density", "program": "our DFT code", "known_error": "In our tests on over 100 crystals, our DFT code's and VASP's mean charges of an element differed by 0.01 e in the median, and by about 0.3 e at most, in perchlorates, where our DFT code's match a calculation with all the electrons."}, "notes": ["A Bader charge is not an oxidation state: in a salt it's usually smaller, and in an alloy it also counts how the atoms share the space.", "Our own script averages the atoms' charges, and gives any maximum of the density on a bond between two like atoms of a non-metal or metalloid to those atoms.", "Electrons between the atoms, as in an electride, count as an atom's unless the density has a maximum there.", "The remaining notes are on the crystal's structure and ground state.", "Without a U, r²SCAN can turn an insulating oxide or halide with moments into a metal.", "r²SCAN can give a metal moments that are too large, or that the real one lacks, and can choose the wrong order."], "structure": {"cell": {"a": 6.874, "b": 6.593, "c": 6.327, "beta": 91.57}, "sites": [["Li", "2a", 0, 0, 0], ["Cd", "2c", 0, 0, 0.5], ["Zn", "4i", 0.5005, 0, 0.7641], ["F", "4i", 0.3057, 0, 0.0045], ["F", "4i", 0.3202, 0, 0.5091], ["F", "8j", 0.0013, 0.2094, 0.7647]], "relaxed_in": "r²SCAN", "starting_structure": "a calculated one from the Alexandria database"}, "values": {"mean_charges_e": {"Li": 0.93, "Cd": 1.57, "Zn": 1.63, "F": -0.72}, "mean_basin_volumes_Å3": {"Li": 3.1, "Cd": 13.5, "Zn": 8.2, "F": 13.8}}, "ground_state": {"method": "r²SCAN", "program": "our DFT code", "energy_above_hull_meV_per_atom": 34, "magnetic_order": "ferromagnetic", "kind_of_order_is_decided_in_this_method": false}, "notes_on_the_results": {"notes": ["The remaining notes are on the crystal's structure and ground state.", "The ground state's Fermi level lies about 0.4 eV below a gap of about 4.7 eV, with 1 hole between them for every 12 atoms."]}, "run_times": {"this_property": ["Our DFT code, r²SCAN single point with Bader charges (12 atoms, 640 k-points, spin-polarised): 48 s on 16 vCPUs (Intel Xeon)."]}}